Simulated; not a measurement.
{"formula": "K3VO(CO3)(O2)2", "space_group": "Cm", "property": "refractive index and optical absorption", "method": {"name": "r²SCAN by independent particles, moved to HSE06's gap, without excitons, local fields, phonons or spin–orbit coupling", "program": "dft", "known_error": "In our tests on 54 crystals with direct gaps over 1.2 eV, it missed the refractive index measured below the gap by 3% on average, while Abbe numbers were about a quarter too high, and absorption near the edge was often only half the measured."}, "notes": ["The onsets share the error of HSE06's gap. In our tests on 35 oxides of early transition metals to which it gave over 4 eV, HSE06's gap was always wider than the measured one, mostly an edge of absorption, by 1.0 eV on average.", "Coordinates of k are in the reciprocal axes of the conventional cell.", "The remaining notes are on the crystal's structure and ground state.", "In a chromate or an alkali metal's vanadate, the gap in r²SCAN can be too wide, as four were by 15 to 23% in our tests."], "values": {"refractive_index_at_long_wavelengths": 1.68, "electronic_permittivity": 2.82, "refractive_index_at_589_nm": 1.71, "refractive_index_at_589_nm_by_polarisation": {"nearly perpendicular to the bc plane": 1.69, "along b": 1.7, "at 5° from c": 1.73}, "birefringence_at_long_wavelengths": 0.035, "birefringence_at_589_nm": 0.041, "abbe_number": 33, "onset_of_direct_absorption_at_1_per_μm_eV": 4.25, "onset_above_band_gap_eV": 0.07, "onset_of_direct_absorption_at_10_per_μm_eV": 4.54, "direct_absorption_at_589_nm_per_μm": 0, "efficiency_of_an_ideal_solar_cell_0.5_μm_thick_by_direct_absorption_percent": 0.0}, "structure": {"cell": {"a": 8.876, "b": 9.232, "c": 5.583, "beta": 122.79}, "sites": [["K", "2a", 0, 0, 0], ["K", "4b", 0.0341, 0.2831, 0.5446], ["V", "2a", 0.4019, 0, 0.9065], ["C", "2a", 0.7416, 0, 0.2595], ["O", "2a", 0.2971, 0, 0.5618], ["O", "2a", 0.6432, 0, 0.3637], ["O", "2a", 0.6518, 0, 0.9786], ["O", "2a", 0.9099, 0, 0.4076], ["O", "4b", 0.2888, 0.1395, -0.0028], ["O", "4b", 0.4258, 0.2073, 0.9705]], "relaxed_in": "r²SCAN", "starting_structure": "a measured one from the Crystallography Open Database"}, "ground_state": {"method": "r²SCAN", "program": "dft", "energy_above_hull_meV_per_atom": 56, "magnetic_order": "none"}, "notes_on_the_results": {"notes": ["Every transition is moved up by 1.47 eV, which makes the least direct gap 4.25 eV, as in HSE06. The band gap in HSE06 is 4.18 eV, and without phonons nothing is absorbed between the two.", "The transition across r²SCAN's least direct gap, at the zone-boundary point k = (1, 0, −0.5), is weak: its Kane energy 2|p|²/m is 0.02 eV, as a mean over polarisations. The first transition at that point whose mean Kane energy is 1 eV or more lies 2.59 eV higher.", "Some polarisation reaches 1 per μm at 4.25 eV, and each has done so by 4.49 eV. But they don't all reach it at once until 5.81 eV.", "Up to 11 eV, the mean ε₂, smoothed, has 8 peaks, of which the lowest in energy and the most prominent are 1.0 at 4.6 eV, 4.0 at 6.9 eV, 5.3 at 7.4 eV and 3.5 at 10.1 eV."]}, "run_times": {"this_property": ["HSE06 single point with band energies (13 atoms, 48 k-points, bands at 3 k-points): 28 s on 16 vCPUs (AMD EPYC).", "r²SCAN single point with independent-particle optics, 2 runs (13 atoms, 90 k-points): 23 s (1 k-point for the optics, 27 empty bands) and 4.0 min (46 empty bands) on 4 vCPUs (AMD EPYC).", "Together these used 25 vCPU-minutes."]}}